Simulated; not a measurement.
{"formula": "BaGa(BO3)F2", "space_group": "P6_3/m", "property": "point defect", "of": {"defect": "Si on B's site"}, "method": {"name": "DD-RSH-CAM supercell at one k-point, with the atoms held where r²SCAN left them after a search in PBEsol, and corrected for its size", "program": "VASP 6.6.1, with our DFT code for the band gap and the permittivities, and pydefect 0.10.1 for the correction", "known_error": "Seventeen donors' levels were 0.19 eV from measured ones on average, but the six deeper than 0.1 eV were 0.4 off and the worst 1.7."}, "notes": ["Charges from +1 to −1 were calculated, in a supercell of 64 atoms whose images lie 9.6 Å apart. There, at one mean-value k-point, away from Γ, VASP relaxed seven defect structures with PBEsol, and then, with r²SCAN, the best at each charge that the defect held. A relaxation stops, often at its first step in the second functional, once it is predicted to gain under 4 meV more in the first or 8 meV in the second, and that gain is counted. One that runs out of steps may have up to 50 meV left. The size correction (after Kumagai and Oba) uses a static permittivity of 9.4 to 10.1 by axis.", "VASP then ran DD-RSH-CAM on four of the defect's structures and on the perfect cell, with the atoms held. Those are the states that were stable in r²SCAN or might become so, and the hybrid hasn't tested any other charge. The valence-band top is the perfect cell's highest level, moved by r²SCAN's step from its k-point to the true top, and the gap of 9.7 eV is DD-RSH-CAM's by our DFT code. DD-RSH-CAM's share of exact exchange falls from 100% at short range to 35% at long range, which is the inverse of the crystal's electronic permittivity, and is half way between at 0.3 Å.", "Only the nearest neighbours are listed, so longer bonds may be left out.", "In our tests on nine oxides of Zn, Cd or main-group metals, DD-RSH-CAM's gap was always wider than the measured one, by 0.7 eV on average. So this gap may be too wide, and levels may lie nearer one edge or both than is given.", "The remaining notes are on the crystal's structure and ground state.", "The gap in r²SCAN is typically 20 to 30% too narrow, by our tests."], "caution": "Some of these results are doubtful; see the notes after them.", "structure": {"cell": {"a": 4.894, "c": 9.579}, "sites": [["Ba", "2b", 0, 0, 0], ["Ga", "2c", "1/3", "2/3", 0.25], ["B", "2d", "2/3", "1/3", 0.25], ["O", "6h", 0.3753, 0.0652, 0.25], ["F", "4f", "1/3", "2/3", 0.0457]], "relaxed_in": "r²SCAN", "starting_structure": "a measured one from the Crystallography Open Database"}, "values": {"host_band_gap_eV": 9.69, "stable_charges": [1, -1], "transition_levels": [{"charges": "+1/-1", "above_valence_band_eV": 7.85, "below_conduction_band_eV": 1.84}]}, "ground_state": {"method": "r²SCAN", "program": "our DFT code", "energy_above_hull_meV_per_atom": 0, "magnetic_order": "none"}, "notes_on_the_results": {"notes": ["As the Fermi level rises through the gap, the defect's charge goes from +1 to −1. (+1/−1) lies 7.85 eV above the valence-band top and 1.84 eV below the conduction-band bottom. It takes more than one electron at once (negative U), and there the charge 0 lies 0.11 eV higher.", "Counting from the valence-band top, the study from r²SCAN's energies, in HSE06's gap of 7.2 eV, has (+1/0) at 5.75 eV; (0/−1) unsettled at 6.34 eV. That puts (+1/0) 1.47 eV below HSE06's conduction-band bottom. That study's energy at a charge of 0 isn't plain r²SCAN's, whose self-interaction tends to spread a carrier. The trapped electron's energy is taken from its orbital, as calculated in the same structure without that carrier. Not all of that study's levels are settled.", "At a charge of +1, it has 3 O at 1.60 Å and 1 F at 1.68 Å, where B had 3 O at 1.37 Å, and lies 0.4 Å off the site, and one F atom has moved 0.7 Å towards the defect's site. At a charge of −1, it has 3 O at 1.69 Å, where B had 3 O at 1.37 Å, and lies 0.4 Å off the site.", "At a charge of 0, DD-RSH-CAM leaves a force of 1.5 eV/Å, net of any in the perfect cell, on an atom of a localised state that misses being stable by 0.11 eV, so that state might gain up to some tenths of an eV by relaxing. With self-interaction taken out, the study in r²SCAN traps an electron 1.47 eV from the conduction-band bottom, at a charge of 0. Methods can differ by half an eV or more on such a carrier, even on one structure."]}, "run_times": {"this_property": ["Our DFT code, r²SCAN DFPT permittivity and Born charges with their ground state (16 atoms, 75 k-points, further k-points of its own for the field's response): 8 s on 16 vCPUs (AMD EPYC).", "Our DFT code, RPA@r²SCAN dielectric matrix at one q-point with its ground state (16 atoms, 4 k-points, 829 empty bands, 150 eV screening cutoff): 12 s on 16 vCPUs (AMD EPYC).", "Our DFT code, DD-RSH-CAM single point (16 atoms, 32 k-points): 23 s on 16 vCPUs (AMD EPYC).", "Our DFT code, DD-RSH-CAM's screened stand-in single point with band energies (16 atoms, 32 k-points, bands at 1 k-point): 32 s on 16 vCPUs (AMD EPYC).", "Our DFT code, r²SCAN single point (16 atoms, 75 k-points): 12 s on 4 vCPUs (AMD EPYC).", "Our DFT code, HSE06 single point with band energies (16 atoms, 32 k-points, bands at 1 k-point): 29 s on 16 vCPUs (AMD EPYC).", "Our DFT code, r²SCAN single point with band energies (16 atoms, 108 k-points, bands at 4 k-points): 19 s on 4 vCPUs (Intel Xeon).", "Our DFT code, r²SCAN DFPT Γ-point phonons, permittivity and Born charges with their ground state (16 atoms, 75 k-points, further k-points of its own for the field's response): 20 s on 16 vCPUs (AMD EPYC).", "pydefect, finite-size charge corrections, 14 runs: 2 to 3 s each on 4 vCPUs, summing to 31 s.", "Its runs, timed or not, include those on the perfect crystal, and the semilocal search for the defect's structures."]}}